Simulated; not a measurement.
{"formula": "La5Os2O12", "space_group": "C2/m", "property": "Bader charges", "method": {"name": "r²SCAN, with Bader's analysis of the density", "program": "our DFT code", "known_error": "In our tests on over 100 crystals, our DFT code's and VASP's mean charges of an element differed by 0.01 e in the median, and by about 0.3 e at most, in perchlorates, where our DFT code's match a calculation with all the electrons."}, "notes": ["Sites are numbered by element in the order of the structure's list, and are given only where an element's atoms differ by 0.05 e or more.", "A Bader charge is not an oxidation state: in a salt it's usually smaller, and in an alloy it also counts how the atoms share the space.", "Our own script averages the atoms' charges, and gives any maximum of the density on a bond between two like atoms of a non-metal or metalloid to those atoms.", "The values leave out spin–orbit coupling.", "The remaining notes are on the crystal's structure and ground state.", "The magnetic orders were compared without spin–orbit coupling, which is strong on Os, and can change which is lowest.", "r²SCAN can choose the wrong magnetic order, or give one to a crystal that really has none."], "caution": "The crystal's structure or ground state is in some doubt; see the notes after the results.", "structure": {"cell": {"a": 13.147, "b": 5.79, "c": 7.954, "beta": 107.78}, "sites": [["La", "2a", 0, 0, 0], ["La", "4i", 0.3082, 0, 0.1462], ["La", "4i", 0.3122, 0, 0.6663], ["Os", "4h", 0, 0.2185, 0.5], ["O", "4i", 0.001, 0, 0.6928], ["O", "4i", 0.501, 0, 0.6585], ["O", "8j", 0.1554, 0.2504, 0.0774], ["O", "8j", 0.1576, 0.2438, 0.5776]], "relaxed_in": "r²SCAN", "starting_structure": "a calculated one from the Alexandria database"}, "values": {"mean_charges_e": {"La": 2.15, "Os": 2.06, "O": -1.24}, "charges_of_unlike_sites_e": {"La1": 2.18, "La2": 2.12, "La3": 2.15, "O1": -1.07, "O2": -1.17, "O3": -1.38, "O4": -1.21}, "mean_basin_volumes_Å3": {"La": 18.9, "Os": 11.2, "O": 14.3}}, "ground_state": {"method": "r²SCAN", "program": "our DFT code", "energy_above_hull_meV_per_atom": 44, "magnetic_order": "antiferromagnetic"}, "notes_on_the_results": {"notes": ["The remaining notes are on the crystal's structure and ground state.", "The ground state's band edges weren't searched for again with spin–orbit coupling, so its gap with that may be too wide.", "Without a U, the gap in r²SCAN of a compound with moments on an open d shell can be several times too narrow."]}, "run_times": {"this_property": ["Our DFT code, r²SCAN single point with Bader charges (38 atoms, 72 k-points, spin-polarised): 2.2 min on 16 vCPUs (Intel Xeon)."]}}